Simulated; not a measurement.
{"formula": "Cd2(SeO3)F2", "space_group": "Pnma", "property": "phonon spectrum", "method": {"name": "harmonic phonons by finite displacements in r²SCAN", "program": "The DFT code for the forces and phonopy 4.13 for the interpolation, with our own scripts for the force constants and sums", "known_error": "In our tests of r²SCAN on insulators without moments, the highest optical frequency at Γ, without any longitudinal shift, was typically 1.3% from the measured one (91 crystals) and the entropy at 298 K 1.2% (62), with nine in ten within about 6 and 4%, but one soft polar mode was 30% too low."}, "notes": ["The force constants are from frozen waves at 8 distinct wavevectors, on a superlattice that is at least 11 Å across.", "The LO–TO splitting is from Born charges and ε∞ found by perturbation theory with r²SCAN.", "The sums over the modes are given whether or not the crystal survives to each temperature, and leave out anharmonicity and thermal expansion.", "An instability between the calculated wavevectors could be missed, as could a weak one to a uniform strain.", "The Debye temperature is that of a Debye spectrum with the same mean frequency, and can lie far from the usual one, which rests on the sound waves.", "The dispersion's lines are in the reciprocal axes of the conventional cell, and run from Γ up to the wave that doubles the primitive cell. A point with * is interpolated, which is least sure for the lowest branches, and can make a real mode imaginary. At ζ = 0 the longitudinal modes have their shift for that direction. Only the lowest and the highest modes are listed, and … stands for the rest.", "Wavevectors q are in the reciprocal axes of the conventional cell.", "The remaining notes are on the crystal's structure and ground state.", "The gap in r²SCAN is typically 20 to 30% too narrow, by our tests."], "structure": {"cell": {"a": 7.857, "b": 10.605, "c": 5.765}, "sites": [["Cd", "8d", 0.0958, 0.0687, 0.2492], ["Se", "4c", 0.3243, 0.25, 0.8563], ["O", "4c", 0.1798, 0.25, 0.0823], ["O", "8d", 0.0499, 0.6256, 0.4288], ["F", "8d", 0.1564, 0.5522, 0.9361]], "relaxed_in": "r²SCAN", "starting_structure": "a measured one from the Crystallography Open Database"}, "values": {"has_imaginary_modes": false, "highest_frequency_cm-1": 825, "optical_frequencies_at_gamma_cm-1": [41, 49, 59, 63, 72, 74, 77, 77, 84, 84, 88, 90, 91, 93, 95, 96, 98, 99, 104, 107, 114, 114, 115, 124, 136, 137, 140, 141, 141, 144, 164, 166, 167, 171, 177, 178, 182, 184, 191, 193, 196, 203, 204, 210, 210, 211, 214, 224, 229, 243, 264, 269, 271, 275, 290, 302, 306, 308, 311, 315, 320, 322, 339, 343, 345, 353, 358, 358, 368, 380, 384, 384, 385, 464, 467, 470, 471, 472, 475, 476, 477, 666, 672, 694, 697, 702, 720, 765, 804, 805, 808, 819, 825], "frequencies_at_zone_boundary_cm-1": {"q = (0, 1/2, 0)": [30, 30, 31, 31, 65, 65, 67, 67, 76, 76, 80, 80, 82, 82, 85, 85, 92, 92, 96, 96, 102, 102, 116, 116, 118, 118, 135, 135, 136, 136, 147, 147, 152, 152, 157, 157, 171, 171, 181, 181, 196, 196, 203, 203, 207, 207, 210, 210, 220, 220, 221, 221, 260, 260, 267, 267, 284, 284, 303, 303, 305, 305, 323, 323, 335, 335, 349, 349, 357, 357, 359, 359, 385, 385, 386, 386, 468, 468, 471, 471, 474, 474, 476, 476, 669, 669, 695, 695, 740, 740, 793, 793, 816, 816, 818, 818], "q = (1/2, 0, 0)": [36, 36, 42, 42, 64, 64, 66, 66, 72, 72, 72, 72, 87, 87, 95, 95, 96, 96, 101, 101, 102, 102, 116, 116, 124, 124, 136, 136, 138, 138, 153, 153, 166, 166, 168, 168, 168, 168, 172, 172, 176, 176, 185, 185, 200, 200, 204, 204, 214, 214, 227, 227, 253, 253, 271, 271, 283, 283, 305, 305, 311, 311, 326, 326, 332, 332, 347, 347, 353, 353, 365, 365, 385, 385, 388, 388, 469, 469, 470, 470, 473, 473, 480, 480, 686, 686, 699, 699, 725, 725, 782, 782, 809, 809, 824, 824], "q = (0, 1/2, 1/2)": [50, 50, 51, 51, 60, 60, 61, 61, 74, 74, 77, 77, 80, 80, 83, 83, 93, 93, 99, 99, 104, 104, 108, 108, 123, 123, 126, 126, 140, 140, 144, 144, 152, 152, 161, 161, 170, 170, 183, 183, 191, 191, 197, 197, 204, 204, 209, 209, 212, 212, 221, 221, 266, 266, 266, 266, 294, 294, 295, 295, 310, 310, 326, 326, 327, 327, 348, 348, 362, 362, 367, 367, 386, 386, 391, 391, 467, 467, 469, 469, 479, 479, 480, 480, 680, 680, 689, 689, 740, 740, 746, 746, 814, 814, 821, 821], "q = (1/2, 1/2, 0)": [50, 50, 50, 50, 59, 59, 59, 59, 77, 77, 77, 77, 85, 85, 85, 85, 101, 101, 101, 101, 107, 107, 107, 107, 131, 131, 131, 131, 147, 147, 147, 147, 158, 158, 158, 158, 170, 170, 170, 170, 189, 189, 189, 189, 206, 206, 206, 206, 214, 214, 214, 214, 264, 264, 264, 264, 293, 293, 293, 293, 322, 322, 322, 322, 333, 333, 333, 333, 359, 359, 359, 359, 390, 390, 390, 390, 470, 470, 470, 470, 475, 475, 475, 475, 688, 688, 688, 688, 757, 757, 757, 757, 819, 819, 819, 819], "q = (0, 0, 1/2)": [50, 50, 51, 51, 61, 61, 64, 64, 68, 68, 71, 71, 78, 78, 85, 85, 90, 90, 95, 95, 95, 95, 114, 114, 120, 120, 137, 137, 138, 138, 146, 146, 159, 159, 164, 164, 173, 173, 174, 174, 189, 189, 191, 191, 204, 204, 209, 209, 214, 214, 226, 226, 265, 265, 272, 272, 283, 283, 301, 301, 308, 308, 324, 324, 331, 331, 355, 355, 357, 357, 362, 362, 389, 389, 391, 391, 467, 467, 468, 468, 475, 475, 486, 486, 679, 679, 699, 699, 704, 704, 773, 773, 807, 807, 823, 823], "q = (1/2, 1/2, 1/2)": [52, 52, 52, 52, 61, 61, 61, 61, 76, 76, 76, 76, 93, 93, 93, 93, 97, 97, 97, 97, 108, 108, 108, 108, 119, 119, 119, 119, 147, 147, 147, 147, 160, 160, 160, 160, 168, 168, 168, 168, 190, 190, 190, 190, 204, 204, 204, 204, 217, 217, 217, 217, 271, 271, 271, 271, 300, 300, 300, 300, 314, 314, 314, 314, 335, 335, 335, 335, 358, 358, 358, 358, 394, 394, 394, 394, 469, 469, 469, 469, 476, 476, 476, 476, 685, 685, 685, 685, 742, 742, 742, 742, 818, 818, 818, 818], "q = (1/2, 0, 1/2)": [55, 55, 57, 57, 58, 58, 61, 61, 71, 71, 73, 73, 85, 85, 87, 87, 95, 95, 105, 105, 106, 106, 107, 107, 116, 116, 128, 128, 146, 146, 152, 152, 158, 158, 162, 162, 174, 174, 177, 177, 178, 178, 183, 183, 203, 203, 209, 209, 211, 211, 224, 224, 273, 273, 273, 273, 280, 280, 312, 312, 315, 315, 320, 320, 333, 333, 342, 342, 347, 347, 367, 367, 390, 390, 396, 396, 468, 468, 468, 468, 474, 474, 480, 480, 685, 685, 699, 699, 700, 700, 771, 771, 807, 807, 824, 824]}, "dispersion_cm-1": {"(ζ, 0, 0)": {"ζ = 0": [0, 0, 0, 41, 49, 59, 63, 74, 77, 77, 79, 84, 84, 88, 91, 91, 93, "…", 804, 805, 816, 819, 825], "ζ = 1/4*": [21, 21, 39, 42, 57, 59, 62, 66, 74, 75, 76, 83, 83, 88, 91, "…", 797, 806, 813, 822, 825], "ζ = 1/2": [36, 36, 42, 42, 64, 64, 66, 66, 72, 72, 72, 72, 87, 87, 95, 95, 96, 96, 101, 101, 102, 102, 116, 116, 124, 124, 136, 136, 139, 139, "…", 699, 699, 725, 725, 782, 782, 809, 809, 824, 824]}, "(0, ζ, 0)": {"ζ = 0": [0, 0, 0, 41, 50, 59, 63, 72, 74, 77, 77, 84, 84, 88, 90, 91, 93, "…", 804, 805, 808, 819, 825], "ζ = 1/4*": [16, 16, 36, 39, 44, 62, 69, 73, 73, 76, 79, 81, 84, 85, 86, 90, "…", 799, 810, 812, 818, 823], "ζ = 1/2": [30, 30, 31, 31, 65, 65, 67, 67, 76, 76, 80, 80, 82, 82, 85, 85, 92, 92, 96, 96, 101, 101, 116, 116, 118, 118, 135, 135, 136, 136, "…", 695, 695, 740, 740, 793, 793, 816, 816, 818, 818]}, "(0, 0, ζ)": {"ζ = 0": [0, 0, 0, 41, 49, 63, 63, 72, 74, 77, 77, 84, 84, 88, 90, 91, 94, "…", 804, 808, 812, 819, 825], "ζ = 1/4*": [28, 29, 43, 54, 54, 63, 65, 67, 70, 76, 77, 78, 78, 81, 84, 84, "…", 792, 806, 810, 821, 824], "ζ = 1/2": [50, 50, 51, 51, 61, 61, 64, 64, 68, 68, 71, 71, 78, 78, 85, 85, 90, 90, 95, 95, 95, 95, 114, 114, 120, 120, 137, 137, 138, 138, "…", 699, 699, 704, 704, 773, 773, 807, 807, 823, 823]}}, "density_of_states": {"bin_width_cm-1": 50, "percent_of_modes": [3, 17, 12, 13, 8, 7, 10, 8, 0, 8, 0, 0, 0, 4, 2, 2, 4]}, "mean_frequency_cm-1": 285, "mean_frequency_by_element_cm-1": {"Cd": 130, "Se": 257, "O": 420, "F": 254}, "debye_temperature_of_the_mean_frequency_K": 548, "widest_gap_cm-1": 172, "branch_groups": [{"branches": 52, "range_cm-1": [0, 230], "kinetic_energy_percent": {"Cd": 43, "O": 22, "F": 18, "Se": 17}}, {"branches": 24, "range_cm-1": [243, 396], "kinetic_energy_percent": {"F": 58, "O": 32}}, {"branches": 8, "range_cm-1": [464, 494], "kinetic_energy_percent": {"O": 87}}, {"branches": 12, "range_cm-1": [666, 825], "kinetic_energy_percent": {"O": 84, "Se": 15}}], "zero_point_energy_meV_per_atom": 53.1, "vibrational_free_energy_meV_per_atom": {"50 K": 53, "100 K": 49, "200 K": 35, "298 K": 11, "600 K": -99, "1000 K": -302}, "vibrational_entropy_J_per_K_mol_atoms": {"50 K": 3.1, "100 K": 8.9, "200 K": 19.1, "298 K": 26.7, "600 K": 42.3, "1000 K": 54.6}, "isochoric_heat_capacity_J_per_K_mol_atoms": {"50 K": 5.6, "100 K": 11.5, "200 K": 17.7, "298 K": 20.6, "600 K": 23.6, "1000 K": 24.4}, "isochoric_specific_heat_at_298_K_J_per_g_K": 0.423, "mean_on_site_force_constant_N_per_m": {"Cd": 152, "Se": 543, "O": 221, "F": 86}, "rms_displacement_along_one_axis_at_298_K_Å": {"Cd": 0.1, "Se": 0.095, "O": 0.126, "F": 0.131}, "rms_displacement_along_one_axis_at_0_K_Å": {"Cd": 0.04, "Se": 0.04, "O": 0.065, "F": 0.069}, "rms_displacement_by_axis_at_298_K_Å": {"Cd": {"a": 0.099, "b": 0.099, "c": 0.102}, "Se": {"a": 0.105, "b": 0.083, "c": 0.097}, "O": {"a": 0.143, "b": 0.096, "c": 0.133}, "F": {"a": 0.1, "b": 0.162, "c": 0.123}}}, "ground_state": {"method": "r²SCAN", "program": "dft", "energy_above_hull_meV_per_atom": 0, "magnetic_order": "none"}, "notes_on_the_results": {"notes": ["The optical frequencies at Γ are without the shift of the longitudinal modes, which takes none above the highest.", "The zone's boundary is listed only where a wave doubles the cell. The softest mode there has 64% of its kinetic energy on Cd, 17% on Se and 10% on O, and moves the atoms mostly along c."]}, "run_times": {"this_property": ["r²SCAN single point (32 atoms, 32 k-points): 69 s on 4 vCPUs (Intel Xeon).", "r²SCAN single point, 114 runs: from 10 s (32 atoms, 32 k-points) to 2.4 min (64 atoms, 16 k-points) on 16 vCPUs, summing to 2.3 h.", "r²SCAN DFPT permittivity and Born charges with their ground state (32 atoms, 24 k-points, further k-points of its own for the field's response): 40 s on 16 vCPUs (Intel Xeon).", "phonopy, phonon spectrum and thermal properties from given force constants (32 atoms): 5 s on 4 vCPUs (AMD EPYC).", "phonopy, phonon density of states from given force constants (32 atoms): 2 s on 4 vCPUs (AMD EPYC).", "phonopy, phonon dispersion from given force constants (32 atoms): 2 s on 4 vCPUs (AMD EPYC).", "Together these used 37 vCPU-hours."]}}